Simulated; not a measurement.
{"formula": "RbBi4S6", "space_group": "Cmcm", "property": "plasma frequency and Fermi velocity", "method": {"name": "r²SCAN+rVV10", "program": "The DFT code and BoltzTraP2 26.3.1", "known_error": "In our tests on 28 metals, its plasma frequencies missed the measured ones by 13% in the median and were mostly too high, most of all in the magnets Fe and FeSn, at 1.7 and 2.6 times the measured."}, "notes": ["BoltzTraP2 interpolated the bands from 486 irreducible k-points. The sums over the Fermi surface are at 300 K, without spin–orbit coupling. The plasma frequency is Drude's, unscreened. All electrons are taken to have one mean free path λ, which isn't calculated. Correlations that make electrons heavier are left out."], "values": {"plasma_frequency_eV": 2.63, "rms_fermi_velocity_1e5_m_per_s": 6.61, "resistivity_times_mean_free_path_1e-16_ohm_m2": 51.7, "lowest_plasma_frequency_eV": 0.65, "highest_plasma_frequency_eV": 4.23, "resistivity_times_mean_free_path_along_best_axis_1e-16_ohm_m2": 20.8, "resistivity_times_mean_free_path_along_worst_axis_1e-16_ohm_m2": 561}, "structure": {"cell": {"a": 4.303, "b": 13.238, "c": 20.744}, "sites": [["Rb", "4c", 0, 0.1512, 0.25], ["Bi", "8f", 0, 0.098, 0.6336], ["Bi", "8f", 0, 0.3658, 0.5435], ["S", "4a", 0, 0, 0], ["S", "4c", 0, 0.8314, 0.25], ["S", "8f", 0, 0.255, 0.0847], ["S", "8f", 0, 0.473, 0.6543]], "relaxed_in": "r²SCAN+rVV10", "starting_structure": "a calculated one from the Alexandria database"}, "ground_state": {"method": "r²SCAN+rVV10", "program": "dft", "energy_above_hull_meV_per_atom": 52, "magnetic_order": "none"}, "notes_on_the_results": {"notes": ["The plasma frequency is 4.23 eV along a, 1.52 along b and 0.65 along c, with a root mean square of 2.63. On their own k-mesh, these sums have 0.16 states per eV and atom at the Fermi level.", "The resistivity times λ is 20.8 × 10⁻¹⁶ Ω m² along a, 122 along b and 561 along c, with a harmonic mean of 51.7."]}, "run_times": {"this_property": ["r²SCAN+rVV10 single point with band energies, 7 runs (22 atoms, 80 k-points): from 22 s (bands at 48 k-points) to 2.2 min (bands at 486 k-points) on 16 vCPUs (Intel Xeon), summing to 8.0 min.", "BoltzTraP2, band interpolation and Boltzmann transport, 4 runs (22 atoms, 6 bands): from 2 s (48 irreducible k-points) to 5 s (486 irreducible k-points) on 4 vCPUs (AMD EPYC), summing to 12 s.", "Together these used 2.1 vCPU-hours."]}}